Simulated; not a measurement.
{"formula": "MoMnSb", "space_group": "F-43m", "property": "Mössbauer parameters", "of": {"nucleus": "121Sb"}, "method": {"name": "r²SCAN", "program": "dft", "known_error": "In our tests its isomer shifts missed 16 measured ones by 0.5 mm/s on average, and its quadrupole couplings missed 83 measured ones of various elements, three of them Sb's, by 10% in the median."}, "notes": ["The parameters are for atoms at rest. Velocities are for the γ ray of 37.13 keV. The coupling is eQVzz, for the ground level's tabulated quadrupole moment Q of −543 mb (Stone, IAEA, INDC(NDS)-0833, 2021).", "The hyperfine field rests on the calculated magnetic order, leaves out its orbital and dipolar parts, and isn't given as a value. At Sb in Pd₂MnSb it was 15% too large (Phys. Rev. C 13, OSTI 7362589).", "The isomer shift is against InSb, from the density at the nucleus by a straight line that is fitted to the measured shifts of 16 sites. In our tests that line put InSb itself at +0.47 mm/s, and not at zero. How well it ranks similar crystals hasn't been tested.", "Spin–orbit coupling is left out, which can move the gradients at and beside Sb. In our tests it moved some heavy elements' by next to nothing, and Bi's in Bi₂Se₃ by over half.", "The gradients are those of the magnetic state, whose order, uneven filling of the orbitals or slight distortion can give a site a gradient or an asymmetry that the structure's symmetry forbids.", "The remaining notes are on the crystal's structure and ground state.", "r²SCAN can give a metal moments that are too large, or that the real one lacks, and can choose the wrong order."], "caution": "The crystal's structure or ground state is in some doubt; see the notes after the results.", "values": {"sites": {"Sb": {"isomer_shift_mm_per_s": 3.22, "quadrupole_coupling_mm_per_s": -0.04, "Vzz_1e21_V_per_m2": 0.091, "asymmetry": 0, "Vzz_axis": "along ⟨100⟩", "contact_hyperfine_field_T": null}}}, "structure": {"cell": {"a": 5.877}, "sites": [["Mo", "4a", 0, 0, 0], ["Mn", "4c", 0.25, 0.25, 0.25], ["Sb", "4b", 0.5, 0.5, 0.5]], "relaxed_in": "r²SCAN", "starting_structure": "a calculated one from the Open Quantum Materials Database"}, "ground_state": {"method": "r²SCAN", "program": "dft", "energy_above_hull_meV_per_atom": 286, "magnetic_order": "antiferromagnetic", "kind_of_order_is_decided_in_this_method": false}, "notes_on_the_results": {"notes": ["At Sb the calculation gives a contact hyperfine field of zero.", "By Löwdin's projections, Sb's valence shell holds 1.45 s and 3.57 p electrons, of which the p orbital along the axis of Vzz holds 1.19 electrons, and the two across it 1.19 each on average. These counts move charge from anions to cations, so they compare only between sites with like neighbours, and to about 0.03 electron. In our tests an imbalance of under 0.2 electron followed the gradient poorly. In a few test crystals an s electron was worth about −19 mm/s of shift, and a p electron +1.", "The structure's symmetry would allow no gradient at Sb, but the magnetic order, or a distortion too slight to be shown, breaks that symmetry.", "The remaining notes are on the crystal's structure and ground state.", "The magnetic order is undecided, since the lowest states are too close to rank with confidence."]}, "run_times": {"this_property": ["r²SCAN single point with electric field gradients, 2 runs (6 atoms, spin-polarised): 56 s (1,792 k-points) and 1.9 min (3,920 k-points) on 16 vCPUs (AMD EPYC).", "r²SCAN single point (6 atoms, 864 k-points, spin-polarised): 71 s on 4 vCPUs (AMD EPYC).", "Together these used 51 vCPU-minutes."]}}